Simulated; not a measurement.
{"formula": "Ag4Te3S8", "space_group": "R-3m", "property": "electric field gradients and quadrupole couplings", "method": {"name": "r²SCAN", "program": "dft", "known_error": "In our tests on 74 crystals, 83 quadrupole couplings of various elements lay typically 10% from the measured ones, and within 25% four times in five, though small ones can be far off."}, "notes": ["The gradients are for atoms at rest. Vzz is the tensor's principal value of largest size. A coupling is the size of eQVzz/h, for the isotope's tabulated quadrupole moment Q (Stone, IAEA, INDC(NDS)-0833, 2021). A site's number counts its element's sites in the structure's order.", "Spin–orbit coupling is left out, which can move the gradients at and beside Te. In our tests it moved some heavy elements' by next to nothing, and Bi's in Bi₂Se₃ by over half.", "The remaining notes are on the crystal's structure and ground state.", "r²SCAN puts Cu's and Ag's filled d levels too high, so such a compound's gap is typically 0.6 to 1.1 eV too narrow, and can close."], "caution": "Some of these results are doubtful; see the notes after them.", "structure": {"cell": {"a": 7.766, "c": 20.049}, "sites": [["Ag", "3a", 0, 0, 0], ["Ag", "3b", 0, 0, 0.5], ["Ag", "6c", 0, 0, 0.3644], ["Te", "9d", 0.5, 0, 0.5], ["S", "6c", 0, 0, 0.2425], ["S", "18h", 0.1569, 0.8431, 0.0881]], "relaxed_in": "r²SCAN", "starting_structure": "a calculated one from the Alexandria database"}, "values": {"sites": {"Ag1": {"Vzz_1e21_V_per_m2": -1.5, "asymmetry": 0.0}, "Ag2": {"Vzz_1e21_V_per_m2": -1.01, "asymmetry": 0.0}, "Ag3": {"Vzz_1e21_V_per_m2": -5.15, "asymmetry": 0.0}, "Te": {"Vzz_1e21_V_per_m2": 8.17, "asymmetry": 0.22}, "S1": {"Vzz_1e21_V_per_m2": 1.42, "asymmetry": 0.0, "Vzz_axis": "along c (towards a neighbouring Ag)", "isotope": "33S", "quadrupole_coupling_size_MHz": 2.38, "highest_NQR_line_MHz": 1.19}, "S2": {"Vzz_1e21_V_per_m2": -8.47, "asymmetry": 0.08, "Vzz_axis": "towards a neighbouring Ag", "isotope": "33S", "quadrupole_coupling_size_MHz": 14.2, "highest_NQR_line_MHz": 7.12}}}, "ground_state": {"method": "r²SCAN", "program": "dft", "energy_above_hull_meV_per_atom": 117, "magnetic_order": "none"}, "notes_on_the_results": {"notes": ["By Löwdin's projections, S1's p orbital along the axis of Vzz holds 1.54 electrons, and the two across it 1.53 each on average; S2's p orbital along the axis of Vzz holds 1.75 electrons, and the two across it 1.49 each on average. These counts move charge from anions to cations, so they compare only between sites with like neighbours, and to about 0.03 electron. In our tests such counts followed large changes of a gradient, but not always those of about 10%.", "At Ag1, Ag2, Ag3 and Te, a coarser mesh of k-points may change the gradient by up to a quarter, or by 0.04 × 10²¹ V/m² where it is small."]}, "run_times": {"this_property": ["r²SCAN single point with electric field gradients, 2 runs (15 atoms): 9 s (320 k-points) and 14 s (8×8×8 k-mesh) on 16 vCPUs (AMD EPYC).", "r²SCAN single point (15 atoms, 320 k-points): 14 s on 16 vCPUs (AMD EPYC).", "Together these used 9.9 vCPU-minutes."]}}